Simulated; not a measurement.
{"formula": "Na2PbCeSe4", "space_group": "P2/m", "property": "spin–orbit splittings at the band edges", "method": {"name": "r²SCAN with spin–orbit coupling", "program": "dft", "known_error": "In our tests on 11 semiconductors with no atom heavier than tellurium, r²SCAN's split-off energies were typically 5% under the measured ones (in Carrier and Wei, arXiv:cond-mat/0403409), while its gaps are usually too narrow, and its spin splittings have had only one test against measurement (Sakano et al., arXiv:1205.3005)."}, "notes": ["The bands, and so the gap, were made self-consistent with spin–orbit coupling, with no atom moved.", "The crystal has an inversion, which with time reversal keeps every level twofold, so no band's spins are split.", "Coordinates of k are in the reciprocal axes of the conventional cell.", "The remaining notes are on the crystal's structure and ground state.", "r²SCAN leaves the 4f electron of trivalent Ce at the Fermi level, which can make an insulator a metal. A partly filled 4f shell has several states in r²SCAN, and a calculation can end in one that is up to 0.1 eV per atom above the lowest.", "The ground state's two gaps alone don't show whether spin–orbit coupling has inverted the bands.", "Without spin–orbit coupling, the gap in r²SCAN+rVV10 of a compound of Pb, Bi or Po can be far wider than the real one, as it is in PbTe and Bi₂Te₃.", "With spin–orbit coupling a gap in r²SCAN+rVV10 is usually too narrow, unless the bands are inverted, so it needn't be nearer the real one than the gap without."], "caution": "Some of these results are doubtful; see the notes after them.", "structure": {"cell": {"a": 7.214, "b": 4.254, "c": 7.428, "beta": 109.41}, "sites": [["Na", "1a", 0, 0, 0], ["Na", "1f", 0, 0.5, 0.5], ["Pb", "1e", 0.5, 0.5, 0], ["Ce", "1g", 0.5, 0, 0.5], ["Se", "2m", 0.2601, 0, 0.7327], ["Se", "2n", 0.2643, 0.5, 0.2684]], "relaxed_in": "r²SCAN+rVV10", "starting_structure": "a calculated one from the Alexandria database"}, "values": {"r²SCAN_gap_without_the_coupling_eV": 0.42, "r²SCAN_gap_with_the_coupling_eV": 0.28, "valence_top_at": "zone-boundary point k = (0, 0, 0.5)", "conduction_bottom_at": "zone-boundary point k = (0.5, 0.5, −0.5)", "valence_spin_splitting_meV": 0, "valence_spin_splitting_coefficient_α_eV_Å": 0, "conduction_spin_splitting_meV": 0, "conduction_spin_splitting_coefficient_α_eV_Å": 0}, "ground_state": {"method": "r²SCAN+rVV10", "program": "dft", "energy_above_hull_meV_per_atom": 13, "magnetic_order": "none"}, "notes_on_the_results": {"notes": ["In so narrow a gap the coupling may have inverted the bands, which this calculation doesn't check.", "Without the coupling, neither edge is a threefold level that lies clear of the other bands, so no split-off energy is given.", "The remaining notes are on the crystal's structure and ground state.", "Its Ce comes out tetravalent, with no moment, which is doubtful in a compound without N, O, F or Cl: in our tests Ce was trivalent in all 30 such compounds that had a gap and a measured structure, though most of their formulas ask for that. So the real crystal, if it exists, may have moments on Ce, and then a narrower gap or none, whatever the method's usual error."]}, "run_times": {"this_property": ["r²SCAN single point, 2 runs (8 atoms): 11 s (48 k-points) and 23 s (200 k-points) on 4 vCPUs (Intel Xeon).", "r²SCAN single point with band energies (8 atoms, 120 k-points, bands at 185 k-points): 9 s on 16 vCPUs (Intel Xeon).", "r²SCAN single point with band energies (8 atoms, 120 k-points, bands at 35 k-points): 20 s on 4 vCPUs (Intel Xeon).", "r²SCAN+SOC single point with band energies (8 atoms, 80 k-points, with a search for the band edges over many further k-points): 11 s on 16 vCPUs (Intel Xeon).", "Together these used 8.9 vCPU-minutes."]}}